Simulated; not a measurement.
{"formula": "NaCaAcBr6", "space_group": "P-31c", "property": "Bader charges", "method": {"name": "r²SCAN+rVV10, with Bader's analysis of the density", "program": "our DFT code", "known_error": "In our tests on over 100 crystals, our DFT code's and VASP's mean charges of an element differed by 0.01 e in the median, and by about 0.3 e at most, in perchlorates, where our DFT code's match a calculation with all the electrons."}, "notes": ["A Bader charge is not an oxidation state: in a salt it's usually smaller, and in an alloy it also counts how the atoms share the space.", "Our own script averages the atoms' charges, and gives any maximum of the density on a bond between two like atoms of a non-metal or metalloid to those atoms.", "The values leave out spin–orbit coupling.", "The remaining notes are on the crystal's structure and ground state.", "The gap of a halide in r²SCAN+rVV10 is typically 25 to 35% too narrow, by our tests."], "structure": {"cell": {"a": 7.502, "c": 12.749}, "sites": [["Na", "2b", 0, 0, 0], ["Ca", "2c", "1/3", "2/3", 0.25], ["Ac", "2d", "2/3", "1/3", 0.25], ["Br", "12i", 0.0161, 0.3485, 0.1226]], "relaxed_in": "r²SCAN+rVV10", "starting_structure": "a calculated one from the Alexandria database"}, "values": {"mean_charges_e": {"Na": 0.89, "Ca": 1.56, "Ac": 2.18, "Br": -0.77}, "mean_basin_volumes_Å3": {"Na": 10.2, "Ca": 13.6, "Ac": 25.6, "Br": 43.0}}, "ground_state": {"method": "r²SCAN+rVV10", "program": "our DFT code", "energy_above_hull_meV_per_atom": 79, "magnetic_order": "none"}, "run_times": {"this_property": ["Our DFT code, r²SCAN+rVV10 single point with Bader charges (18 atoms, 75 k-points): 16 s on 16 vCPUs (AMD EPYC)."]}}